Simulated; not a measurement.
{"formula": "BaCeP2", "space_group": "R-3m", "property": "Bader charges", "method": {"name": "r²SCAN+rVV10, with Bader's analysis of the density", "program": "our DFT code", "known_error": "In our tests on over 100 crystals, our DFT code's and VASP's mean charges of an element differed by 0.01 e in the median, and by about 0.3 e at most, in perchlorates, where our DFT code's match a calculation with all the electrons."}, "notes": ["A Bader charge is not an oxidation state: in a salt it's usually smaller, and in an alloy it also counts how the atoms share the space.", "Our own script averages the atoms' charges, and gives any maximum of the density on a bond between two like atoms of a non-metal or metalloid to those atoms.", "The remaining notes are on the crystal's structure and ground state.", "r²SCAN leaves the 4f electron of trivalent Ce at the Fermi level, which can make an insulator a metal. A partly filled 4f shell has several states in r²SCAN, and a calculation can end in one that is up to 0.1 eV per atom above the lowest."], "caution": "The crystal's structure or ground state is in some doubt; see the notes after the results.", "structure": {"cell": {"a": 4.275, "c": 21.767}, "sites": [["Ba", "3a", 0, 0, 0], ["Ce", "3b", 0, 0, 0.5], ["P", "6c", 0, 0, 0.2347]], "relaxed_in": "r²SCAN+rVV10", "starting_structure": "a calculated one from the Alexandria database"}, "values": {"mean_charges_e": {"Ba": 1.33, "Ce": 1.73, "P": -1.53}, "mean_basin_volumes_Å3": {"Ba": 27.9, "Ce": 20.4, "P": 33.3}}, "ground_state": {"method": "r²SCAN+rVV10", "program": "our DFT code", "energy_above_hull_meV_per_atom": 36, "magnetic_order": "none"}, "notes_on_the_results": {"notes": ["The remaining notes are on the crystal's structure and ground state.", "At its size, the gap in r²SCAN+rVV10 is typically 20 to 40% too narrow, by our tests, and can be under half the real one.", "Its Ce comes out tetravalent, with no moment, which is doubtful in a compound without N, O, F or Cl: in our tests Ce was trivalent in all 30 such compounds that had a gap and a measured structure, though most of their formulas ask for that. So the real crystal, if it exists, may have moments on Ce, and then a narrower gap or none, whatever the method's usual error."]}, "run_times": {"this_property": ["Our DFT code, r²SCAN+rVV10 single point with Bader charges (4 atoms, 392 k-points): 26 s on 4 vCPUs (Intel Xeon)."]}}